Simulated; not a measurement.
{"formula": "VZn5", "space_group": "Cmmm", "property": "relaxed structure and formation energy", "method": {"name": "r²SCAN", "program": "dft", "known_error": "On magnetic metals in our tests, it missed measured formation enthalpies by 0.08 eV per atom and volumes by 2% on average. Its competing phases and elements may have used any of our builds. Put on one zero, their energies agreed within 0.13 meV per atom in nine of ten, but about one magnetic run in fifty ended in another state."}, "notes": ["A learned potential took the relaxation's first steps, and DFT finished it. No distortion of lower symmetry was looked for, except any that an order of spins or orbitals brings, so the crystal may be unstable against one.", "The hull is built from a list of measured and predicted phases of these elements, in the same method. Most of those were relaxed by a learned potential and then loosely by DFT, which in a few left the potential's cell as it was.", "In our tests the cohesive energies of 22 transition metals missed by 0.4 eV per atom on average, and a compound carries its elements' errors in proportion.", "The states at the Fermi level are averaged over about 0.1 eV.", "A label such as Zn1 counts that element's sites, in the structure's order.", "The formation energy is relative to bcc V and hcp Zn.", "Our list of phases has no other structure of this formula, so none was compared.", "r²SCAN can give a metal moments that are too large, or that the real one lacks, and can choose the wrong order."], "structure": {"cell": {"a": 3.866, "b": 11.047, "c": 3.946}, "sites": [["V", "2a", 0, 0, 0], ["Zn", "2c", 0.5, 0, 0.5], ["Zn", "4i", 0, 0.3272, 0], ["Zn", "4j", 0, 0.1648, 0.5]], "relaxed_in": "r²SCAN", "before_relaxation": {"source": "a calculated one from the Alexandria database", "space_group": "Cmmm", "cell": {"a": 3.875, "b": 11.299, "c": 3.93}, "sites": [["V", "2a", 0, 0, 0], ["Zn", "2c", 0.5, 0, 0.5], ["Zn", "4i", 0, 0.3293, 0], ["Zn", "4j", 0, 0.1592, 0.5]]}}, "values": {"formation_energy_eV_per_atom": -0.047, "energy_above_hull_meV_per_atom": 24, "cohesive_energy_eV_per_atom": 2.05, "band_gap_eV": 0.0, "states_at_fermi_level_per_eV_per_atom": 0.31, "unenhanced_sommerfeld_coefficient_mJ_per_K2_per_mol_of_atoms": 0.72, "density_g_per_cm3": 7.45, "volume_Å3_per_atom": 14.04, "magnetic_order": "antiferromagnetic", "kind_of_order_is_decided_in_this_method": true, "net_moment_μB_per_formula_unit": 0.0, "dimensions_of_bonding": 3, "is_polar": false, "nearest_neighbours_Å": {"Zn–Zn": 2.58, "V–Zn": 2.68}, "neighbours": {"V": "12 Zn (4 at 2.68, 4 at 2.72 and 4 at 2.76 Å) [cuboctahedron]", "Zn1": "8 Zn (4 at 2.66 and 4 at 2.75 Å) and 4 V at 2.76 Å [cuboctahedron]", "Zn2": "10 Zn at 2.58 to 2.76 Å and 2 V at 2.72 Å [cuboctahedron]", "Zn3": "10 Zn at 2.66 to 2.76 Å and 2 V at 2.68 Å [cuboctahedron]"}, "shortest_distances_of_other_pairs_Å": {"V–V": 3.87}, "lowest_mixture_of_other_formulas": [{"formula": "VZn3", "space_group": "Pm-3m", "share_of_atoms": 0.667, "formation_energy_eV_per_atom": -0.106, "structure_is_from": "the Materials Project"}, {"formula": "Zn", "share_of_atoms": 0.333}], "energy_above_that_mixture_meV_per_atom": 24}, "notes_on_the_results": {"notes": ["The relaxed crystal is itself among the listed phases, one from Alexandria."]}, "run_times": {"relaxation_and_ground_state": ["The learned potential PET-OMat, first guess at the structure, which DFT may not use (6 atoms): 7 s on 4 vCPUs (Intel Xeon).", "r²SCAN single point, 9 runs (6 atoms): from 7 s (120 k-points, spin-polarised) to 26 s (972 k-points, spin-polarised) on 4 vCPUs (AMD EPYC), summing to 2.1 min.", "r²SCAN single point, 6 runs (12 atoms, spin-polarised): from 7 s (270 k-points, light settings) to 12 s (540 k-points) on 16 vCPUs (AMD EPYC), summing to 52 s.", "r²SCAN relaxation, 4 runs (spin-polarised): from 12 s (6 atoms, 480 k-points, 5 steps) to 23 s (12 atoms, 240 k-points, 8 steps) on 16 vCPUs (AMD EPYC), summing to 63 s.", "r²SCAN single point with band energies (12 atoms, 540 k-points, bands at 192 k-points, spin-polarised): 22 s on 16 vCPUs (AMD EPYC).", "Together these used 45 vCPU-minutes."]}}